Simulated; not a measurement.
{"formula": "Ca2RhPtZn", "space_group": "Imm2", "property": "surface energy and work function", "of": {"face": "(0 1 1)", "terminations": ["Pt, with Ca at 0.16 Å beneath it as cut", "Zn, with Rh at 1.21 Å beneath it as cut"]}, "method": {"name": "r²SCAN on a slab", "program": "dft", "known_error": "In our r²SCAN tests, work functions were 0.2 eV too low on average and up to 0.7 (37 faces of 16 crystals), and five elements' mean surface energies within 21% of measurement; compounds' are untested."}, "notes": ["The surface stress is rough: in our test on one face of a metal, it went from 0.8 to 1.9 N/m with the mesh and the thickness.", "The cut breaks 18.7 Ca–Zn (3.31 to 3.39 Å), 9.3 Ca–Ca (3.63 Å), 9.3 Pt–Zn (2.59 Å), 4.7 Ca–Pt (3.00 Å), 4.7 Ca–Rh (2.99 Å) and 4.7 Rh–Pt (3.02 Å) bonds per nm², for the two new faces together.", "The slab's two sides differ, so its energy and stress are their means, and any pair of numbers is in the order of the terminations.", "The slab is bare and stoichiometric. A learned potential (PET-OMat) chose its cut and starting positions, from which r²SCAN relaxed it, with its middle held. A reconstruction may have been missed, and no other thickness was tried.", "The values leave out spin–orbit coupling."], "values": {"mean_surface_energy_J_per_m2": 1.09, "work_function_eV": [2.99, 4.0], "mean_tensile_surface_stress_averaged_over_directions_N_per_m": 0.5, "outer_atoms_move_out_from_slab_middle_A": [{"Pt": -0.18}, {"Zn": -0.19}]}, "structure": {"cell": {"a": 4.125, "b": 8.666, "c": 5.723}, "sites": [["Ca", "4d", 0, 0.2987, 0], ["Rh", "2a", 0, 0, 0.2629], ["Pt", "2a", 0, 0, 0.7347], ["Zn", "2b", 0, 0.5, 0.5088]], "relaxed_in": "r²SCAN", "starting_structure": "a calculated one from the Open Quantum Materials Database", "slab": {"atoms": 15, "thickness_A": 14.3, "surface_cell": {"a": 4.12, "b": 5.59, "gamma": 68.3}}}, "ground_state": {"method": "r²SCAN", "program": "dft", "energy_above_hull_meV_per_atom": 0, "magnetic_order": "none"}, "notes_on_the_results": {"notes": ["Another cut of this face gives 1.15 J/m², as the mean of its two sides."]}, "run_times": {"this_property": ["The learned potential PET-OMat, first guess at the structure, which DFT may not use (5 atoms): 8 s on 4 vCPUs (AMD EPYC).", "The learned potential PET-OMat, screening and relaxations of candidate slabs, 3 runs (at most 112 atoms): from 25 s (1 face) to 2.7 min (12 faces) on 16 vCPUs (AMD EPYC), summing to 4.0 min.", "r²SCAN relaxation in a fixed cell, 5 runs (cell with vacuum, 4 steps): from 30 s (20 atoms, 63 k-points) to 2.2 min (30 atoms, 36 k-points) on 16 vCPUs (Intel Xeon), summing to 5.9 min.", "r²SCAN single point, 8 runs: from 21 s (5 atoms, 14×14×14 k-mesh) to 3.3 min (40 atoms, 60 k-points, cell with vacuum) on 16 vCPUs (Intel Xeon), summing to 12 min.", "r²SCAN single point, 2 runs (5 atoms): 66 s (1,800 k-points) and 1.9 min (2,100 k-points) on 4 vCPUs (Intel Xeon).", "Together these used 6.0 vCPU-hours.", "These runs were for 5 cuts of its faces together."]}}